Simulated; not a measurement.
{"material": "amorphous SiO₂/largely crystalline HfO₂ with an oxide layer of 75% Sn and 25% Sr", "family": "dipole layers between amorphous silica and largely crystalline hafnia", "design": {"dopant": "Sr", "codopant": "Sn", "share": 75}, "added_cations_1e14_per_cm2": {"Sn": 5.44, "Sr": 1.81}, "method": "Learned potentials made this structure. NEP89 quenched the two films, and PET-MAD relaxed them, and then, with every mass set to 25 u, melted the middle of the stack at 5000 K, held it at 3200 K for 4.5 ps, cooled it to 1400 K in 9 ps and then to 100 K, and relaxed it. r²SCAN at 500 eV (PAW, Γ point, dipole correction) then relaxed it for up to 12 steps, towards 0.12 eV/Å. Atoms tagged 0 stayed where the potentials put them, and those tagged 2 moved as one body. The undoped stacks' and crystalline oxides' values were calculated beforehand in the DFT code, with the same PAW files. A threshold shift is the vacuum step of a blank, which is the same stack with a layer of HfO₂, less this stack's.", "check_against_measurements": "This method missed its check: for six elements, differences between mean shifts were 0.32 V off, where 0.25 was allowed and predicting no change gives 0.44. That supports a large change's direction, and not its size. The other quantities are unchecked. No measured shift was compared for Sn. Measured with Sr alone, in other stacks: the most negative of five caps of unknown dose (Kirsch et al., Applied Physics Letters, 2008), whose shifts were 0.25 to 0.6 V in size (Sivasubramani et al., VLSI Symposium 2007).", "limits": "There is no silicon channel, gate metal or fixed charge, and the layer was put at the interface by hand. The potentials have no explicit long-range electrostatics. PET-MAD's energies favour large dipoles more than r²SCAN's do, so it probably exaggerates differences between layers. The slab's free faces can set its gap. The melt's height is fixed by an assumed volume for each oxide, which the added thickness mostly repeats.", "note": "This is one small glass. Its step scatters from glass to glass by 0.6 to 1.2 V, depending on the layer, so only the mean of many is a prediction. A state's shares are as the DFT code divides it among the atoms, and another division would give other shares.", "zero_of_the_shifts": "The blank only adds HfO₂ to HfO₂, which should shift nothing, yet its vacuum step lies 0.26 ± 0.05 V from that of the stack with no layer, for an unknown cause. So the zero of these shifts is unsure by about that much, and those from the blank were mostly more negative than the measured ones.", "threshold_shift_of_all_cells_V": {"mean": -0.288, "standard_error": 0.073, "cells": 123, "mean_from_the_stack_with_no_layer": -0.022}, "r2SCAN": {"vacuum_step_hafnia_less_silica_eV": -1.626, "slab_gap_eV": 3.007, "highest_filled_state_shares": {"O": 0.53, "Si": 0.02, "Hf": 0.01, "Sn": 0.44, "Sr": 0.0}, "lowest_empty_state_shares": {"O": 0.57, "Si": 0.03, "Hf": 0.04, "Sn": 0.35, "Sr": 0.02}, "threshold_shift_V": 0.018, "largest_force_left_eV_per_angstrom": 0.086, "dopants": {"Sn": {"effective_coordination_number": 4.8, "oxygen_bond_angstrom": 2.055, "share_of_its_oxygens_on_Si": 0.55, "share_of_its_oxygens_on_Hf": 0.27}, "Sr": {"effective_coordination_number": 5.05, "oxygen_bond_angstrom": 2.545, "share_of_its_oxygens_on_Si": 0.64, "share_of_its_oxygens_on_Hf": 0.27}}, "Si_O_Si_bridges": 41, "oxygens_on_one_Si": 14, "O_O_bonds": 1}, "structure_from_the_learned_potentials": {"cell_angstrom": [10.5, 10.5, 29.0], "elements": "O O O Si O Si O Si O O O Si Si O Si O Si O O Si O O O Si Si O O O Si Si O Si O Si O Si O Si O Si O O Si O Si O O O O Si O O O O O O O O O O Si O Si O Si O O O O O Si O Hf Hf O Hf O O O O O O Hf O Hf Hf O Hf O Hf O O O O O Hf Hf Hf O O Hf O Hf O O O O Hf Hf O O O Hf O O O Hf O O Hf O O O Hf O O O O O O Hf O Hf O O O Hf O O Hf O O Hf O O O O O Sn Sn O Sr Sn O O Sn O O Sr O O O Sn Sn O O", "tags": "1110100110100011111010010000001110010101011001001011010100111100100011102221121221221211112211121112121211212121221211222122212121112122121212211111111111111111111111", "positions_angstrom": [[2.582, 5.789, 9.894], [3.844, 2.336, 11.914], [4.484, 0.99, 9.826], [3.048, 6.274, 8.451], [5.861, 6.785, 10.38], [3.704, 4.766, 5.986], [3.866, 1.414, 7.497], [3.884, 1.169, 13.052], [10.297, 4.866, 11.815], [5.513, 8.206, 5.372], [10.308, 9.313, 15.1], [8.765, 9.824, 6.304], [5.03, 0.634, 8.313], [2.208, 0.648, 5.548], [2.722, 9.403, 11.373], [9.47, 8.354, 12.508], [5.665, 7.566, 8.914], [9.046, 2.556, 12.396], [8.648, 1.576, 9.793], [8.962, 6.721, 6.495], [9.79, 7.052, 16.707], [8.94, 5.704, 7.775], [10.147, 10.12, 5.46], [5.669, 8.266, 11.152], [7.987, 1.631, 8.291], [7.657, 6.452, 5.525], [0.04, 3.918, 8.932], [5.44, 9.821, 7.422], [5.764, 9.775, 5.815], [8.961, 4.293, 8.572], [2.749, 0.045, 12.539], [10.35, 8.47, 11.18], [0.746, 1.384, 8.837], [3.611, 1.467, 5.896], [2.461, 5.691, 5.383], [8.915, 5.687, 16.51], [8.666, 0.412, 7.494], [8.169, 1.589, 11.337], [1.766, 6.825, 7.63], [0.961, 10.311, 9.094], [6.324, 6.992, 7.569], [7.837, 4.345, 9.841], [4.032, 2.516, 10.305], [6.371, 1.542, 8.364], [6.106, 6.777, 5.963], [0.654, 3.254, 13.739], [8.414, 3.063, 7.642], [5.112, 5.533, 5.56], [2.337, 9.966, 9.903], [1.471, 6.856, 6.021], [6.04, 9.004, 9.69], [8.102, 0.154, 11.988], [4.819, 0.511, 5.22], [6.35, 4.656, 12.268], [8.879, 8.308, 6.9], [5.123, 3.71, 10.03], [3.632, 4.993, 7.607], [3.628, 3.132, 5.574], [4.082, 8.566, 11.419], [7.8, 0.884, 14.871], [10.465, 3.356, 12.272], [10.308, 9.718, 10.118], [1.202, 9.896, 5.966], [1.726, 8.403, 5.486], [6.549, 3.914, 10.829], [1.096, 9.805, 7.57], [4.09, 7.516, 8.65], [7.354, 10.024, 5.487], [6.772, 2.368, 11.358], [2.654, 3.004, 9.568], [1.049, 2.768, 9.584], [10.402, 6.494, 5.754], [4.203, 9.455, 23.346], [9.459, 9.45, 23.358], [5.349, 0.702, 23.78], [2.98, 9.397, 19.656], [9.614, 9.389, 17.938], [0.423, 2.45, 21.962], [1.593, 9.445, 18.163], [5.675, 5.954, 21.961], [5.345, 4.204, 23.776], [4.251, 0.432, 19.365], [4.199, 5.951, 23.346], [8.205, 2.45, 21.776], [3.876, 2.898, 15.993], [1.54, 0.702, 22.244], [7.349, 4.232, 20.02], [0.408, 7.66, 18.379], [2.167, 4.168, 19.877], [8.338, 6.143, 19.709], [0.426, 9.452, 21.963], [8.2, 5.953, 21.775], [1.781, 0.704, 20.14], [2.59, 5.434, 12.576], [3.802, 4.343, 14.456], [1.535, 7.7, 22.24], [6.155, 4.246, 18.089], [3.091, 2.279, 19.612], [7.076, 7.728, 20.087], [2.909, 0.706, 23.719], [0.415, 0.698, 18.38], [0.102, 7.696, 23.774], [3.144, 6.126, 19.537], [5.345, 7.702, 23.777], [7.705, 5.656, 17.674], [6.972, 0.71, 20.111], [8.163, 0.702, 23.737], [5.795, 0.941, 18.131], [4.2, 2.451, 23.348], [0.676, 6.453, 14.138], [2.948, 5.948, 21.757], [2.012, 2.17, 17.934], [1.536, 4.2, 22.241], [2.954, 9.463, 21.759], [4.352, 7.855, 20.004], [5.68, 9.455, 21.967], [8.409, 2.309, 19.704], [8.378, 5.854, 14.968], [2.906, 4.203, 23.715], [9.457, 2.447, 23.358], [0.42, 5.949, 21.958], [10.107, 5.566, 19.012], [8.16, 7.702, 23.732], [6.791, 4.202, 22.258], [0.102, 4.199, 23.776], [7.27, 2.413, 18.051], [2.953, 2.45, 21.758], [5.319, 0.52, 13.293], [2.906, 7.704, 23.709], [9.485, 0.543, 19.825], [8.188, 9.437, 19.54], [9.812, 4.352, 16.587], [9.454, 5.948, 23.357], [9.528, 7.849, 19.83], [8.159, 4.201, 23.732], [8.209, 9.46, 21.776], [0.821, 4.192, 17.968], [0.106, 0.699, 23.779], [1.713, 7.687, 20.127], [6.795, 0.703, 22.261], [6.474, 8.445, 12.483], [5.679, 2.452, 21.968], [6.79, 7.703, 22.258], [3.966, 7.932, 18.562], [2.029, 3.974, 16.215], [10.381, 7.112, 10.315], [4.736, 2.817, 18.616], [3.208, 1.733, 14.422], [8.726, 10.107, 16.206], [1.268, 6.1, 11.291], [4.824, 5.397, 18.877], [0.886, 0.851, 14.518], [9.545, 7.586, 14.424], [7.206, 10.02, 17.716], [1.48, 8.39, 11.766], [4.747, 5.763, 13.189], [10.184, 2.768, 18.944], [0.769, 2.506, 11.165], [7.511, 3.408, 14.401], [10.117, 1.089, 16.598], [5.67, 3.849, 16.191], [1.834, 6.107, 17.979], [7.043, 10.034, 13.549], [1.78, 4.836, 14.397], [7.784, 8.699, 14.926], [4.787, 1.185, 16.503]]}, "structure_after_r2SCAN": {"cell_angstrom": [10.5, 10.5, 29.0], "elements": "O O O Si O Si O Si O O O Si Si O Si O Si O O Si O O O Si Si O O O Si Si O Si O Si O Si O Si O Si O O Si O Si O O O O Si O O O O O O O O O O Si O Si O Si O O O O O Si O Hf Hf O Hf O O O O O O Hf O Hf Hf O Hf O Hf O O O O O Hf Hf Hf O O Hf O Hf O O O O Hf Hf O O O Hf O O O Hf O O Hf O O O Hf O O O O O O Hf O Hf O O O Hf O O Hf O O Hf O O O O O Sn Sn O Sr Sn O O Sn O O Sr O O O Sn Sn O O", "tags": "1110100110100011111010010000001110010101011001001011010100111100100011102221121221221211112211121112121211212121221211222122212121112122121212211111111111111111111111", "positions_angstrom": [[2.577, 5.793, 9.888], [3.892, 2.42, 11.894], [4.5, 1.013, 9.83], [3.048, 6.274, 8.451], [5.861, 6.81, 10.383], [3.704, 4.766, 5.986], [3.866, 1.414, 7.497], [3.959, 1.242, 13.015], [10.4, 4.863, 11.623], [5.513, 8.206, 5.372], [10.462, 9.381, 14.84], [8.765, 9.824, 6.304], [5.03, 0.634, 8.313], [2.208, 0.648, 5.548], [2.753, 9.47, 11.337], [9.429, 8.36, 12.342], [5.663, 7.571, 8.91], [9.147, 2.582, 12.348], [8.672, 1.616, 9.775], [8.962, 6.721, 6.495], [10.033, 7.155, 16.453], [8.94, 5.704, 7.775], [10.147, 10.12, 5.46], [5.67, 8.3, 11.129], [7.987, 1.631, 8.291], [7.657, 6.452, 5.525], [0.04, 3.918, 8.932], [5.44, 9.821, 7.422], [5.764, 9.775, 5.815], [8.961, 4.293, 8.572], [2.833, 0.122, 12.485], [10.385, 8.527, 11.077], [0.798, 1.435, 8.753], [3.611, 1.467, 5.896], [2.461, 5.691, 5.383], [9.12, 5.806, 16.292], [8.666, 0.412, 7.494], [8.222, 1.632, 11.318], [1.766, 6.825, 7.63], [0.99, 10.372, 9.059], [6.324, 6.992, 7.569], [7.863, 4.374, 9.842], [4.065, 2.556, 10.278], [6.371, 1.542, 8.364], [6.106, 6.777, 5.963], [0.777, 3.354, 13.617], [8.414, 3.063, 7.642], [5.112, 5.533, 5.56], [2.363, 10.026, 9.87], [1.471, 6.856, 6.021], [6.046, 9.021, 9.668], [8.157, 0.184, 11.934], [4.819, 0.511, 5.22], [6.406, 4.723, 12.234], [8.879, 8.308, 6.9], [5.179, 3.725, 9.998], [3.632, 4.993, 7.607], [3.628, 3.132, 5.574], [4.078, 8.582, 11.387], [7.934, 0.96, 14.727], [10.553, 3.391, 12.167], [10.319, 9.795, 10.057], [1.202, 9.896, 5.966], [1.726, 8.403, 5.486], [6.582, 3.951, 10.813], [1.096, 9.805, 7.57], [4.09, 7.516, 8.65], [7.354, 10.024, 5.487], [6.835, 2.428, 11.399], [2.695, 3.042, 9.535], [1.092, 2.799, 9.536], [10.402, 6.494, 5.754], [4.485, 9.635, 23.091], [9.742, 9.63, 23.103], [5.632, 0.882, 23.525], [3.249, 9.576, 19.395], [9.868, 9.519, 17.688], [0.706, 2.63, 21.707], [1.854, 9.604, 17.904], [5.957, 6.134, 21.706], [5.628, 4.385, 23.52], [4.524, 0.612, 19.131], [4.481, 6.131, 23.09], [8.488, 2.63, 21.52], [4.031, 2.957, 15.924], [1.823, 0.882, 21.989], [7.61, 4.393, 19.783], [0.665, 7.825, 18.137], [2.414, 4.331, 19.616], [8.566, 6.318, 19.467], [0.708, 9.632, 21.708], [8.483, 6.134, 21.52], [2.045, 0.877, 19.875], [2.805, 5.533, 12.492], [3.961, 4.323, 14.328], [1.818, 7.881, 21.985], [6.385, 4.405, 17.844], [3.341, 2.438, 19.355], [7.333, 7.907, 19.842], [3.192, 0.887, 23.464], [0.678, 0.854, 18.09], [0.385, 7.876, 23.518], [3.409, 6.311, 19.296], [5.627, 7.882, 23.522], [7.919, 5.823, 17.452], [7.252, 0.9, 19.867], [8.446, 0.882, 23.482], [6.072, 1.09, 17.889], [4.482, 2.631, 23.093], [0.766, 6.473, 13.763], [3.231, 6.128, 21.502], [2.347, 2.273, 17.626], [1.819, 4.38, 21.986], [3.237, 9.643, 21.503], [4.612, 8.037, 19.765], [5.963, 9.635, 21.712], [8.679, 2.477, 19.453], [8.542, 5.946, 14.771], [3.188, 4.383, 23.459], [9.74, 2.628, 23.103], [0.703, 6.129, 21.703], [10.34, 5.744, 18.783], [8.442, 7.882, 23.476], [7.073, 4.382, 22.002], [0.385, 4.379, 23.521], [7.517, 2.588, 17.813], [3.235, 2.63, 21.502], [5.395, 0.598, 13.231], [3.189, 7.884, 23.454], [9.753, 0.705, 19.544], [8.462, 9.6, 19.304], [9.999, 4.471, 16.404], [9.737, 6.128, 23.102], [9.783, 8.007, 19.591], [8.442, 4.381, 23.476], [8.492, 9.64, 21.52], [1.033, 4.388, 17.768], [0.389, 0.879, 23.523], [1.973, 7.878, 19.872], [7.077, 0.883, 22.006], [6.47, 8.504, 12.462], [5.962, 2.632, 21.712], [7.072, 7.883, 22.003], [4.238, 8.094, 18.323], [2.192, 4.176, 16.066], [10.519, 7.172, 10.235], [4.929, 2.971, 18.269], [3.271, 1.767, 14.393], [8.937, 10.205, 15.983], [1.342, 6.202, 11.341], [5.077, 5.531, 18.707], [0.978, 0.914, 14.187], [9.659, 7.658, 14.223], [7.45, 10.145, 17.515], [1.476, 8.525, 11.766], [4.893, 5.838, 13.206], [10.479, 2.899, 18.701], [0.832, 2.452, 11.113], [7.581, 3.456, 14.255], [10.336, 1.202, 16.335], [5.848, 4.003, 15.994], [2.082, 6.299, 17.75], [7.094, 10.084, 13.487], [1.951, 4.895, 14.228], [7.918, 8.771, 14.825], [5.116, 1.291, 16.238]]}, "run_times": ["melt and quench of 2 cells with the learned potential PET-MAD, 64 runs (166 atoms): 2,169 to 5,450 s each on 4 vCPUs (AMD EPYC, Intel Xeon).", "r²SCAN relaxation, 127 runs (166 atoms): 110 to 1,096 s each on 16 vCPUs (AMD EPYC, Intel Xeon).", "HSE06 single point, 4 runs (166 atoms): 696 to 1,161 s each on 16 vCPUs (Intel Xeon)."]}